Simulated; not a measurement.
{"step": "CHOH* → HCO* + H*", "face": "β-Mo₂N(001)", "about": "Part of a network of reactions for the thermal atomic layer deposition of Mo2N on itself. The slab was cut from the crystal at rev-vdW-DF2's lattice (a = 4.244, c = 7.987 Å), and is 10.3 Å thick, with its lowest 67% of atoms held and Mo and N outermost. In rev-vdW-DF2 it had the lowest surface energy of 12 endings with the film's own formula, of 8 low-index faces that aren't polar, each in its smallest cell. In rev-vdW-DF2's tests of this slab with Cl, CO and an adatom, a finer k-mesh than the energies' moved an energy of adsorption by up to 0.03 eV (1.3%), a wider cell (where the site was the same) by 0.01 eV (0.4%), and more held layers by 0.01 eV (0.6%), where the percentages are of those energies' mean size. In rev-vdW-DF2 3.5% of the bulk crystal's phonon modes are imaginary, down to 125i cm⁻¹, so it may distort, though this slab didn't. By that functional's static energies this ending would take up more N wherever the film is stable, so a lone fragment here binds to a face that would probably be partly covered. Vibrations are taken on a rigid slab, so by the reduced mass the stretch of a bond to one of its N, other than H's, can be a quarter or more too low. The film is taken to be this form of the crystal, though it may grow in another, or be amorphous.", "method": "Plane-wave PAW DFT in our DFT code. rev-vdW-DF2 made the structures and vibrations, from starts that learned potentials proposed, and r²SCAN+rVV10, optB88-vdW and RPBE are single points on those structures. optB88-vdW is close kin to rev-vdW-DF2, so their agreement shows little, and RPBE has no dispersion, so it binds large fragments too weakly. A star marks what is adsorbed. Each fragment is alone in its cell on a clean face, where a film that grows is crowded and rough. Energies are electronic, with no zero-point energy unless they say so. The slab is Mo72N36, with its lowest 72 atoms held, in a cell of 1.08 nm² by 25 Å, with a dipole correction. Its k-mesh is 2×2 shifted for structures and 3×3 shifted for energies, which are extrapolated from a Gaussian smearing of 0.2 eV. Each energy had a search for lower electronic states. rev-vdW-DF2's also tested for a magnet, and the other methods have spin only where it found one. Wavenumbers are with the slab held still, so by the reduced mass the stretch of a bond to one of its atoms is too low, by up to about half where that atom is much the lighter. Reactants and products are each at their lowest found, and apart, from runs that aren't among those timed here. Atoms count as bonded within 1.22 times the sum of their covalent radii plus 0.1 Å, and hollows of different stacking aren't told apart.", "search": "The learned potential PET-MAD began 18 scans and 40 guesses with the bonds half made, and refined the lowest, which it also tried at 24 other places. Another learned potential climbed from 32 copies of the lowest tops. DFT tried 4 of the lowest paths, and a lower one may exist. Moves between sites and conformers are taken to be faster than the step. One calculator jumped between all these structures, which is the likely cause of any warning on its trajectory's energy.", "known_errors": ["Against 15 barriers of small molecules on Ru, Rh, Ir and NiAl, derived from measurements (three are those of functionals that match molecular beams, one of them RPBE), the mean absolute error was 0.41 eV (46% of the mean size) in rev-vdW-DF2, 0.50 (55%) in r²SCAN+rVV10, 0.35 (39%) in optB88-vdW and 0.16 (18%) in RPBE. On average rev-vdW-DF2 put the 7 from the gas 0.56 eV (77%) too low, the 5 splittings on the surface 0.29 eV (31%) too low and the 3 recombinations 0.28 eV (22%) too high. In rev-vdW-DF2, 29 differences between them of over 0.2 eV (0.87 on average) were 58% off, and 86% had the right sign. So rev-vdW-DF2 missed our pass mark (0.2 eV and 25%, with differences under 50% off and 85% right in sign). RPBE met it. Trends between faces are barely tested. No measured case had a halogen, a precursor or a large ligand, or was on Mo or a silicide.", "A random 162 steps were searched again on PET-MAD alone, about three times as hard and from another seed. In rev-vdW-DF2 its top was over 0.1 eV lower (about 14% of a typical barrier) in 24, and that much higher in 11. Only 10 of the lower ones were converged saddles that lead to the products, and those were at most 0.5 eV lower.", "As a test of the program alone, VASP made r²SCAN+rVV10 single points on the same structures for 1099 steps of smaller fragments without spin. Its barriers differed from our DFT code's by a mean 0.004 eV (0.6% of their mean size), and by at most 0.03."], "outcome": "The top is a saddle that was converged on DFT's forces, with a negative curvature along its mode. DFT relaxations from its two sides gave the structures before and after it. Those could stop at 0.05 eV/Å, so either may be a shelf and no true minimum.", "top_above_the_reactants_eV": {"rev-vdW-DF2": 0.62, "r²SCAN+rVV10": 0.73, "optB88-vdW": 0.64, "RPBE": 0.73, "range": "0.11 eV, 16% of their mean size (0.11 eV without RPBE)"}, "reaction_energy_eV": {"rev-vdW-DF2": -1.11, "r²SCAN+rVV10": -1.07, "optB88-vdW": -1.05, "RPBE": -0.95, "range": "0.16 eV, 15% of their mean size (0.06 eV without RPBE)", "signs": "agree"}, "rates": {"about": "By transition-state theory, at kT/h over the highest in free energy of the top and the two sides, with no tunnelling, diffusion or count of equivalent paths. Where two fragments meet, a constant is per site, and is to be multiplied by both coverages. The adsorbate's atoms vibrate harmonically on a rigid slab, with imaginary modes and those under 50 cm⁻¹ raised to that, which understates the entropy of what is loosely bound.", "°C": [200, 300, 400], "forward": {"rev-vdW-DF2_zero_point_change_to_the_top_eV": -0.17, "rev-vdW-DF2_prefactor_over_the_top_at_300_°C_per_s": "4.8e+12", "log10_rate_constant_per_s": {"rev-vdW-DF2": [7.9, 8.8, 9.4], "r²SCAN+rVV10": [6.7, 7.8, 8.6], "optB88-vdW": [7.6, 8.5, 9.2], "RPBE": [6.7, 7.8, 8.6], "range": [1.2, 1.0, 0.8], "range_without_RPBE": [1.2, 1.0, 0.8]}}, "backward": {"rev-vdW-DF2_zero_point_change_to_the_top_eV": 0.0, "rev-vdW-DF2_prefactor_over_the_top_at_300_°C_per_s": "1.0e+13", "log10_rate_constant_per_s": {"rev-vdW-DF2": [-5.4, -2.2, 0.1], "r²SCAN+rVV10": [-6.2, -2.8, -0.4], "optB88-vdW": [-5.0, -1.9, 0.4], "RPBE": [-4.9, -1.8, 0.5], "range": [1.3, 1.0, 0.9], "range_without_RPBE": [1.2, 0.9, 0.8]}}}, "in_rev-vdW-DF2": {"apart": {"CHOH*": "C to 2 Mo; O to 1 Mo", "HCO*": "C to 2 Mo; O to 2 Mo", "H*": "H to 4 Mo"}, "along_the_path": {"before": {"eV_against_the_top_on_the_structures_mesh": -0.57, "parting_O3–H4_Å": 0.98, "bonded": "C to 2 Mo; O to 1 Mo"}, "top": {"eV_against_the_top_on_the_structures_mesh": 0.0, "parting_O3–H4_Å": 1.3, "bonded": "C to 2 Mo; O to 1 Mo; H to 1 Mo"}, "after": {"eV_against_the_top_on_the_structures_mesh": -1.66, "parting_O3–H4_Å": 3.86, "bonded": "C to 2 Mo; O to 2 Mo; H to 4 Mo"}}, "at_the_top": {"bonds_to_the_slab_Å": {"C1–Mo(s)": [2.1, 2.25], "O3–Mo(s)": [2.16], "H4–Mo(s)": [1.94]}, "own_bonds_Å": {"C1–H2": 1.11, "C1–O3": 1.41}, "bader_charge_e": -0.92, "bader_charges_e": {"C1": -0.09, "H2": 0.03, "O3": -0.98, "H4": 0.12}, "work_function_eV": {"clean": 4.15, "with_it": 4.31}, "d_band_centre_of_the_bonded_atoms_when_clean_eV": -0.3, "largest_move_of_a_slab_atom_Å": 0.14, "wavenumbers_cm-1": "1482i 177 279 354 391 434 509 935 955 1149 1169 2836", "structure_Å": "C1 0.00 0.00 1.19; H2 -0.57 0.28 2.11; O3 1.37 -0.16 1.46; H4 2.02 0.97 1.46; Mo(s) -0.79 -1.25 -0.29; Mo(s) -0.72 1.60 -0.22; Mo(s) 2.12 -1.27 -0.23; Mo(s) 2.19 1.69 -0.33"}}, "doubts": ["Some of these results are doubtful; see the notes after them."], "notes_on_the_results": {"doubts": ["CHOH* had the program's warning on its electronic state: density in vacuum."]}, "run_times": ["a search for a fragment's poses with the learned potential PET-MAD (112 atoms): 389 s on 16 vCPUs (Intel Xeon).", "a search for a step's saddles with the learned potential PET-MAD (112 atoms): 1,880 s on 16 vCPUs (Intel Xeon).", "rev-vdW-DF2 search for a saddle and its ends in our DFT code, with the learned potential PET-MAD choosing the steps, 2 runs (112 atoms): 647 to 1,470 s each on 16 vCPUs (AMD EPYC).", "rev-vdW-DF2 relaxation of a slab in our DFT code (108 atoms): 56 s on 16 vCPUs (AMD EPYC).", "rev-vdW-DF2 single point on a slab in our DFT code, with a search for lower electronic states, 3 runs (108 to 112 atoms): 35 to 473 s each on 16 vCPUs (AMD EPYC, Intel Xeon).", "r²SCAN+rVV10 single point on a slab in our DFT code, with a search for lower electronic states, 2 runs (108 to 112 atoms): 228 to 332 s each on 16 vCPUs (AMD EPYC, Intel Xeon).", "optB88-vdW single point on a slab in our DFT code, with a search for lower electronic states, 2 runs (108 to 112 atoms): 247 to 258 s each on 16 vCPUs (Intel Xeon).", "RPBE single point on a slab in our DFT code, with a search for lower electronic states, 2 runs (108 to 112 atoms): 65 to 180 s each on 16 vCPUs (AMD EPYC, Intel Xeon).", "searches for saddles and their ends with a learned potential, and not DFT (112 atoms): 21 s on one shared H100.", "rev-vdW-DF2 force constants of an adsorbate by finite differences in our DFT code (112 atoms): 2,092 s on 16 vCPUs (Intel Xeon)."]}